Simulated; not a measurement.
{"formula": "Ag6BiBr12", "space_group": "R-3", "property": "orbital make-up of the electronic states", "method": {"name": "r²SCAN+rVV10, with Löwdin's projections of the states", "program": "our DFT code", "known_error": "In our tests on 61 crystals, our DFT code and VASP agreed within 0.05 eV on a centre and 1 point on a share nine times in ten, but another choice of orbitals often changes a share by 10 to 60% of itself, and typically moves a centre by 0.1 eV, or by 0.3 for an early metal's d and 0.7 for a metal's p."}, "notes": ["Our DFT code projects the states on free atoms' orbitals, made orthogonal by Löwdin's method, and our own script averages over energy, so counts and shares are approximate.", "A shell's centre is the mean energy of the middle 80% of its filled states, over all its element's atoms, and its marks are the means around their 10% and 90% points. Its count includes its share of the bonds, so a formally empty shell has one too.", "Energies are from the Fermi level, and states are counted down to −12 eV, or −17 for Bi 6s, Bi 6p and Br 4p. A shell may have gaps between its marks, so its centre is a mean and needn't be a level. Weight in a distant band can pull a mark far out, and the centre too.", "Densities of states are of both spins, and are converged to about 5%, except beside narrow peaks and in dips. Those at the Fermi level are averaged over about 0.1 eV, so beside a steep edge they take in its tail.", "The rest of the states lies in shells that aren't named, such as most elements' outer s, or in no orbital, as between the atoms. Most metals' empty p shells aren't projected on, so their neighbours' counts and shares take in part of that weight.", "These states are calculated without spin–orbit coupling, which would split Bi 6p and Br 4p."], "caution": "The crystal's structure or ground state is in some doubt; see the notes after the results.", "structure": {"cell": {"a": 10.867, "c": 18.186}, "sites": [["Ag", "18f", 0.0433, 0.2599, 0.6631], ["Bi", "3a", 0, 0, 0], ["Br", "18f", 0.0335, 0.2127, 0.3981], ["Br", "18f", 0.0742, 0.2401, 0.9085]], "relaxed_in": "r²SCAN+rVV10", "starting_structure": "a calculated one from the Alexandria database"}, "values": {"filled_shells": {"Ag 4d": {"electrons_per_atom": 9.8, "centre_eV": -3.03, "lower_mark_eV": -4.3, "upper_mark_eV": -1.3}, "Bi 6s": {"electrons_per_atom": 2.0, "centre_eV": -9.91, "lower_mark_eV": -13.3, "upper_mark_eV": -2.9}, "Bi 6p": {"electrons_per_atom": 2.0, "centre_eV": null, "lower_mark_eV": null, "upper_mark_eV": -2.5}, "Br 4p": {"electrons_per_atom": 5.4, "centre_eV": -2.49, "lower_mark_eV": -4.4, "upper_mark_eV": -0.6}}, "states_at_the_fermi_level_per_eV_per_atom": 0.73, "mean_states_per_eV_per_atom_in_ranges_from_the_fermi_level": {"−1.5 to 0 eV": 0.87, "−0.3 to 0 eV": 0.67, "0 to 0.3 eV": 0.51, "0 to 1.5 eV": 0.1}, "shares_at_the_fermi_level_percent": {"Br 4p": 67, "Ag 4d": 31, "the rest": 1}, "states_at_the_fermi_level_per_eV_per_atom_of_its_element": {"Ag 4d": 0.72, "Bi 6s": 0.028, "Bi 6p": 0.014, "Br 4p": 0.77}}, "ground_state": {"method": "r²SCAN+rVV10", "program": "our DFT code", "energy_above_hull_meV_per_atom": 83, "magnetic_order": "none"}, "notes_on_the_results": {"notes": ["Part of Bi 6p lies far down, among the s bands, which pull its lower mark down to −13.7 eV, and can pull its centre too, which comes out at −4.78 eV, so neither is given as a value.", "Within 1.5 eV of the Fermi level the density of states, per eV and atom and averaged over about 0.1 eV, is highest (1.46) at −1.00 eV. It stays above half of that from −1.33 to −0.88 eV. Within 1.5 eV of the Fermi level it is lowest (0.000) at the upper end of that range.", "The remaining notes are on the crystal's structure and ground state.", "By the formula's charges, there are holes on its Ag or its anions, which r²SCAN+rVV10 may spread too far. So the real crystal may have moments or a gap, as most other salts with such holes do in our calculations."]}, "run_times": {"this_property": ["Our DFT code, r²SCAN+rVV10 single point with density of states (19 atoms, 5×5×5 k-mesh, 8×8×8 k-mesh for the density of states): 84 s on 16 vCPUs (Intel Xeon)."]}}